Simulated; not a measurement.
{"formula": "CuNbO3F", "space_group": "P-1", "property": "shifts of the vibrations at Γ with pressure", "method": {"name": "harmonic modes at Γ, from force constants by displacements in r²SCAN, in cells with 2% less and more volume, with the shape and atoms relaxed, in the same magnetic order", "program": "The DFT code, with our own scripts for the modes and their slopes", "known_error": "We haven't tested a magnet's slopes against measurement, but in 14 insulators without moments, half of 62 measured slopes, all under 10 cm⁻¹ per GPa, were met within 0.4."}, "notes": ["A Grüneisen parameter is −d ln ν/d ln V, and a slope is that times the frequency over the bulk modulus, both at zero pressure and 0 K.", "In our tests, two codes' Grüneisen parameters differed by up to 0.15 for lines above 170 cm⁻¹, and mostly by up to 0.4 for those from 90 to 150, and none under 90 was compared. For a line near 90 cm⁻¹ that pressure softens fast, they were −5.9 and −4.4.", "Polar modes are taken at their transverse frequencies.", "The cell's angles change too, so the axes' changes needn't add up to the volume's.", "The remaining notes are on the crystal's structure and ground state.", "r²SCAN can choose the wrong magnetic order, or give one to a crystal that really has none."], "caution": "The crystal's structure or ground state is in some doubt; see the notes after the results.", "structure": {"cell": {"a": 3.779, "b": 6.62, "c": 6.593, "alpha": 66.76, "beta": 86.75, "gamma": 81.34}, "sites": [["Cu", "2i", 0.2136, 0.3552, 0.1914], ["Nb", "2i", 0.2352, 0.1641, 0.7798], ["O", "2i", 0.1759, 0.3955, 0.8878], ["O", "2i", 0.2217, 0.3079, 0.4892], ["O", "2i", 0.2516, 0.9179, 0.1458], ["F", "2i", 0.3331, 0.85, 0.7588]], "relaxed_in": "r²SCAN", "starting_structure": "a measured one from the Crystallography Open Database"}, "values": {"highest_mode_slope_cm-1_per_GPa": 3.3, "highest_mode_gruneisen_parameter": 0.24, "least_gruneisen_parameter_of_modes_from_50_cm-1": -0.66, "modes": [{"frequency_cm-1": 100, "symmetry": "Ag", "allowed_in": "Raman", "gruneisen_parameter": 1.5, "slope_cm-1_per_GPa": 2.2, "kinetic_energy_and_motion": "Cu 79%"}, {"frequency_cm-1": 112, "symmetry": "Au", "allowed_in": "infrared", "gruneisen_parameter": 0.1, "slope_cm-1_per_GPa": 0.2, "kinetic_energy_and_motion": "Cu 60%, Nb 34%"}, {"frequency_cm-1": 123, "symmetry": "Ag", "allowed_in": "Raman", "gruneisen_parameter": 0.2, "slope_cm-1_per_GPa": 0.4, "kinetic_energy_and_motion": "Nb 36%, F 23%, Cu 22%"}, {"frequency_cm-1": 144, "symmetry": "Ag", "allowed_in": "Raman", "gruneisen_parameter": 0.8, "slope_cm-1_per_GPa": 1.7, "kinetic_energy_and_motion": "Nb 69%"}, {"frequency_cm-1": 151, "symmetry": "Ag", "allowed_in": "Raman", "gruneisen_parameter": 0.1, "slope_cm-1_per_GPa": 0.2, "kinetic_energy_and_motion": "Cu 47%, Nb 31%"}, {"frequency_cm-1": 159, "symmetry": "Au", "allowed_in": "infrared", "gruneisen_parameter": -0.3, "slope_cm-1_per_GPa": -0.8, "kinetic_energy_and_motion": "O 42%, Cu 24%, F 23%"}, {"frequency_cm-1": 170, "symmetry": "Ag", "allowed_in": "Raman", "gruneisen_parameter": 0.1, "slope_cm-1_per_GPa": 0.2, "kinetic_energy_and_motion": "Nb 50%, F 24%, O 17%"}, {"frequency_cm-1": 191, "symmetry": "Au", "allowed_in": "infrared", "gruneisen_parameter": -0.66, "slope_cm-1_per_GPa": -1.8, "kinetic_energy_and_motion": "O 44%, Cu 30%, Nb 16%"}, {"frequency_cm-1": 197, "symmetry": "Ag", "allowed_in": "Raman", "gruneisen_parameter": 0.07, "slope_cm-1_per_GPa": 0.2, "kinetic_energy_and_motion": "O 45%, F 27%, Cu 23%"}, {"frequency_cm-1": 216, "symmetry": "Au", "allowed_in": "infrared", "gruneisen_parameter": -0.29, "slope_cm-1_per_GPa": -0.9, "kinetic_energy_and_motion": "F 76%"}, {"frequency_cm-1": 225, "symmetry": "Ag", "allowed_in": "Raman", "gruneisen_parameter": -0.13, "slope_cm-1_per_GPa": -0.4, "kinetic_energy_and_motion": "O 39%, F 30%, Cu 17%"}, {"frequency_cm-1": 257, "symmetry": "Au", "allowed_in": "infrared", "gruneisen_parameter": -0.25, "slope_cm-1_per_GPa": -0.9, "kinetic_energy_and_motion": "O 85%"}, {"frequency_cm-1": 273, "symmetry": "Ag", "allowed_in": "Raman", "gruneisen_parameter": 0.57, "slope_cm-1_per_GPa": 2.3, "kinetic_energy_and_motion": "O 63%, F 25%"}, {"frequency_cm-1": 289, "symmetry": "Ag", "allowed_in": "Raman", "gruneisen_parameter": 0.54, "slope_cm-1_per_GPa": 2.3, "kinetic_energy_and_motion": "O 64%, F 23%"}, {"frequency_cm-1": 292, "symmetry": "Au", "allowed_in": "infrared", "gruneisen_parameter": 0.57, "slope_cm-1_per_GPa": 2.4, "kinetic_energy_and_motion": "O 64%, F 15%"}, {"frequency_cm-1": 300, "symmetry": "Au", "allowed_in": "infrared", "gruneisen_parameter": -0.09, "slope_cm-1_per_GPa": -0.4, "kinetic_energy_and_motion": "O 48%, F 46%"}, {"frequency_cm-1": 300, "symmetry": "Ag", "allowed_in": "Raman", "gruneisen_parameter": 0.21, "slope_cm-1_per_GPa": 0.9, "kinetic_energy_and_motion": "O 72%, F 20%"}, {"frequency_cm-1": 322, "symmetry": "Au", "allowed_in": "infrared", "gruneisen_parameter": 0.34, "slope_cm-1_per_GPa": 1.6, "kinetic_energy_and_motion": "O 54%, Cu 24%, F 16%"}, {"frequency_cm-1": 355, "symmetry": "Ag", "allowed_in": "Raman", "gruneisen_parameter": 0.74, "slope_cm-1_per_GPa": 3.8, "kinetic_energy_and_motion": "Cu 34%, F 26%, O 21%"}, {"frequency_cm-1": 368, "symmetry": "Au", "allowed_in": "infrared", "gruneisen_parameter": 0.62, "slope_cm-1_per_GPa": 3.3, "kinetic_energy_and_motion": "Cu 36%, O 30%, Nb 27%"}, {"frequency_cm-1": 390, "symmetry": "Ag", "allowed_in": "Raman", "gruneisen_parameter": 0.8, "slope_cm-1_per_GPa": 4.6, "kinetic_energy_and_motion": "O 63%, Cu 19%"}, {"frequency_cm-1": 399, "symmetry": "Ag", "allowed_in": "Raman", "gruneisen_parameter": 0.87, "slope_cm-1_per_GPa": 5.1, "kinetic_energy_and_motion": "F 53%, O 24%, Cu 18%"}, {"frequency_cm-1": 406, "symmetry": "Au", "allowed_in": "infrared", "gruneisen_parameter": 0.17, "slope_cm-1_per_GPa": 1.0, "kinetic_energy_and_motion": "O 71%, Nb 23%"}, {"frequency_cm-1": 435, "symmetry": "Au", "allowed_in": "infrared", "gruneisen_parameter": 0.6, "slope_cm-1_per_GPa": 3.8, "kinetic_energy_and_motion": "F 63%, O 28%"}, {"frequency_cm-1": 448, "symmetry": "Ag", "allowed_in": "Raman", "gruneisen_parameter": 0.47, "slope_cm-1_per_GPa": 3.1, "kinetic_energy_and_motion": "O 74%, F 16%; stretches Cu–O"}, {"frequency_cm-1": 473, "symmetry": "Ag", "allowed_in": "Raman", "gruneisen_parameter": 0.39, "slope_cm-1_per_GPa": 2.7, "kinetic_energy_and_motion": "O 87%"}, {"frequency_cm-1": 501, "symmetry": "Au", "allowed_in": "infrared", "gruneisen_parameter": 0.51, "slope_cm-1_per_GPa": 3.8, "kinetic_energy_and_motion": "O 85%; stretches Cu–O"}, {"frequency_cm-1": 527, "symmetry": "Au", "allowed_in": "infrared", "gruneisen_parameter": 1.37, "slope_cm-1_per_GPa": 10.5, "kinetic_energy_and_motion": "O 89%; stretches Nb–O"}, {"frequency_cm-1": 640, "symmetry": "Ag", "allowed_in": "Raman", "gruneisen_parameter": 1.06, "slope_cm-1_per_GPa": 9.9, "kinetic_energy_and_motion": "O 96%; stretches Nb–O"}, {"frequency_cm-1": 642, "symmetry": "Au", "allowed_in": "infrared", "gruneisen_parameter": 0.42, "slope_cm-1_per_GPa": 3.9, "kinetic_energy_and_motion": "O 87%; stretches Nb–O and Cu–O"}, {"frequency_cm-1": 721, "symmetry": "Ag", "allowed_in": "Raman", "gruneisen_parameter": 0.32, "slope_cm-1_per_GPa": 3.4, "kinetic_energy_and_motion": "O 91%; stretches Nb–O and Cu–O"}, {"frequency_cm-1": 917, "symmetry": "Au", "allowed_in": "infrared", "gruneisen_parameter": 0.33, "slope_cm-1_per_GPa": 4.5, "kinetic_energy_and_motion": "O 92%; stretches Nb–O and Cu–O"}, {"frequency_cm-1": 940, "symmetry": "Ag", "allowed_in": "Raman", "gruneisen_parameter": 0.24, "slope_cm-1_per_GPa": 3.3, "kinetic_energy_and_motion": "O 89%; stretches Nb–O and Cu–O"}], "bulk_modulus_GPa": 69, "percent_change_of_axes_for_1_percent_of_volume": {"a": 0.22, "b": 0.64, "c": 0.02}}, "ground_state": {"method": "r²SCAN", "program": "dft", "energy_above_hull_meV_per_atom": 27, "magnetic_order": "antiferromagnetic"}, "notes_on_the_results": {"notes": ["A separate calculation of its harmonic spectrum, by frozen waves, found no imaginary mode at its own wavevectors.", "The remaining notes are on the crystal's structure and ground state.", "Without a U, the gap in r²SCAN of a compound with moments on an open d shell can be several times too narrow."]}, "run_times": {"this_property": ["r²SCAN relaxation in a fixed cell, 9 runs (24 atoms, 144 k-points, spin-polarised): from 54 s (4 steps) to 83 s (5 steps) on 16 vCPUs (AMD EPYC), summing to 10 min.", "r²SCAN finite-difference Γ-point phonons with their ground state, 3 runs (24 atoms, 56 k-points, spin-polarised): 8.7 to 18 min each on 16 vCPUs (AMD EPYC), summing to 42 min.", "Together these used 14 vCPU-hours."]}}